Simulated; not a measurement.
{"material": "amorphous SiO₂/largely crystalline HfO₂ with an oxide layer of 50% Yb and 50% Zr, at 3.6×10¹⁴ cations/cm²", "family": "thinner and thicker dipole layers between amorphous silica and largely crystalline hafnia", "design": {"dopant": "Zr", "codopant": "Yb", "share": 50, "cations": 4}, "added_cations_1e14_per_cm2": {"Yb": 1.81, "Zr": 1.81}, "method": "Learned potentials made this structure. NEP89 quenched the two films, and PET-MAD relaxed them, and then, with every mass set to 25 u, melted the middle of the stack at 5000 K, held it at 3200 K for 4.5 ps, cooled it to 1400 K in 9 ps and then to 100 K, and relaxed it. r²SCAN in VASP at 420 eV (PAW, Γ point, dipole correction) then relaxed it for up to 12 steps, towards 0.12 eV/Å. Atoms tagged 0 stayed where the potentials put them, and those tagged 2 moved as one body. A threshold shift is the vacuum step of a blank, which is the same stack with a layer of HfO₂, less this stack's. The learned potential is poor for open 4f shells, so it melted Lu in place of Yb, and only the DFT relaxation tells the two apart. There Yb is trivalent, with its 4f electrons held in the core, so their levels are left out of the gap. Our DFT code has no PAW file of Eu, Gd or Yb with 4f in the core, so VASP calculated these cells. The undoped ones are our DFT code's. The blank's layer has as many cations as this one. What HSE06 adds to the blank is taken from a blank with eight. No cell was tested for whether bonds still join the silica to the hafnia.", "check_against_measurements": "At this dose the method failed its check. With La, Al and Y, mean shifts from the blank were 0.165 V off, where predicting no shift gives 0.166, though the three came out in the measured order. From the stack with no layer, which wasn't the check's zero, they were 0.05 V off. The measured values were interpolated or scaled from other doses, and the other elements and quantities are unchecked at this one. No measured shift was compared for Yb. No measured shift was compared for Zr.", "limits": "There is no silicon channel, gate metal or fixed charge, and the layer was put at the interface by hand. The potentials have no explicit long-range electrostatics. PET-MAD's energies favour large dipoles more than r²SCAN's do, so it probably exaggerates differences between layers. The slab's free faces can set its gap. The melt's height is fixed by an assumed volume for each oxide, which the added thickness mostly repeats.", "note": "This is one small glass. Its step scatters from glass to glass by 0.6 to 1.2 V, depending on the layer, so only the mean of many is a prediction. A state's shares are of its weight inside VASP's PAW spheres, and another division would give other shares.", "zero_of_the_shifts": "The blank only adds HfO₂ to HfO₂, which should shift nothing, yet its vacuum step lies 0.21 ± 0.05 V from that of the stack with no layer, for an unknown cause. So the zero of these shifts is unsure by about that much, and those from the blank were mostly more negative than the measured ones. This layer's mean shift is negative from the blank and positive from the stack with no layer, so the calculation doesn't show which way it moves a threshold.", "threshold_shift_of_all_cells_V": {"mean": -0.121, "standard_error": 0.069, "cells": 128, "mean_from_the_stack_with_no_layer": 0.092}, "r2SCAN": {"vacuum_step_hafnia_less_silica_eV": -1.881, "slab_gap_eV": 3.989, "highest_filled_state_shares": {"Si": 0.01, "O": 0.96, "Hf": 0.0, "Yb": 0.02, "Zr": 0.0}, "lowest_empty_state_shares": {"Si": 0.0, "O": 0.14, "Hf": 0.85, "Yb": 0.0, "Zr": 0.01}, "threshold_shift_V": 0.188, "largest_force_left_eV_per_angstrom": 0.623, "dopants": {"Yb": {"effective_coordination_number": 5.75, "oxygen_bond_angstrom": 2.221, "share_of_its_oxygens_on_Si": 0.55, "share_of_its_oxygens_on_Hf": 0.36}, "Zr": {"effective_coordination_number": 5.19, "oxygen_bond_angstrom": 2.089, "share_of_its_oxygens_on_Si": 0.27, "share_of_its_oxygens_on_Hf": 0.64}}, "Si_O_Si_bridges": 44, "oxygens_on_one_Si": 8, "O_O_bonds": 0}, "structure_from_the_learned_potentials": {"cell_angstrom": [10.5, 10.5, 28.0], "elements": "Si Si O O O Si O Si Si O O Si O O Si O O O O O O Si O O Si Si Si Si O O O Si O O O O Si O Si O O O O O Si O O O Si O O Si O Si O O Si O O O Si O Si O O O O O Si O Si O Hf O Hf O O O O O O O O O Hf Hf Hf Hf O O O O O O O Hf Hf Hf O O O O O Hf Hf O O O O Hf O Hf O O O Hf O Hf Hf O Hf O O Hf O O O O Hf Hf Hf O Hf O O O O O Hf O Hf O O O O Yb O O O O Zr Zr O Yb O", "tags": "11010011101110000100101101000010011000100000001101111100010111110011101111111111112121212122211211222122222122221212212212121221212111212111122211111111111", "positions_angstrom": [[10.486, 3.066, 12.226], [5.676, 7.469, 9.522], [6.332, 1.3, 5.198], [3.008, 2.35, 9.771], [5.314, 8.679, 8.405], [4.929, 1.329, 6.052], [10.416, 1.477, 12.618], [8.249, 2.834, 10.174], [1.116, 0.411, 12.792], [9.841, 3.925, 6.925], [9.347, 2.31, 18.944], [3.374, 6.894, 12.877], [8.717, 1.313, 9.738], [1.359, 10.039, 5.445], [8.41, 9.022, 7.392], [3.289, 8.158, 5.625], [5.456, 6.79, 6.421], [9.272, 3.446, 11.262], [3.045, 9.826, 7.638], [9.927, 9.384, 6.963], [4.418, 6.515, 9.992], [8.284, 3.799, 7.387], [2.201, 0.54, 11.614], [4.127, 8.376, 17.227], [10.483, 0.13, 6.09], [6.149, 7.925, 12.575], [7.74, 1.018, 5.972], [6.879, 6.454, 7.116], [4.402, 2.863, 6.132], [0.426, 1.409, 6.96], [0.684, 9.309, 12.808], [3.821, 6.833, 6.404], [3.861, 0.31, 5.361], [2.0, 4.574, 15.546], [9.473, 7.079, 14.934], [8.003, 7.577, 6.787], [0.567, 2.962, 7.351], [3.082, 6.84, 7.882], [1.784, 3.418, 9.942], [7.867, 2.301, 6.959], [8.279, 9.181, 8.984], [9.19, 0.723, 5.219], [6.716, 6.516, 8.735], [3.444, 5.372, 5.778], [4.472, 10.071, 8.411], [1.948, 3.514, 6.777], [4.625, 7.854, 13.098], [4.046, 10.423, 9.907], [2.856, 9.693, 6.007], [7.176, 6.919, 13.317], [6.816, 2.76, 10.934], [3.363, 5.75, 9.04], [6.264, 7.9, 10.961], [6.233, 1.443, 11.677], [8.104, 3.951, 8.978], [0.556, 2.949, 8.969], [3.469, 4.04, 6.727], [8.986, 9.596, 11.408], [7.447, 10.14, 6.754], [2.464, 7.469, 11.613], [7.065, 0.056, 14.147], [2.426, 0.188, 19.088], [1.204, 7.792, 12.593], [1.396, 3.248, 11.471], [3.98, 4.497, 8.232], [5.157, 0.792, 7.585], [2.127, 5.017, 9.781], [6.676, 0.191, 10.717], [3.442, 1.137, 10.772], [7.414, 4.981, 6.691], [8.208, 10.291, 10.222], [3.817, 5.392, 13.146], [7.451, 6.804, 18.658], [6.7, 9.344, 13.07], [7.388, 1.278, 18.641], [3.929, 2.954, 17.134], [9.303, 7.559, 19.068], [5.744, 2.716, 19.113], [7.874, 5.065, 17.644], [1.71, 0.622, 14.264], [5.74, 5.535, 18.862], [7.823, 10.09, 17.85], [2.315, 9.607, 22.793], [7.005, 7.481, 16.769], [2.313, 2.923, 21.268], [2.428, 1.841, 15.552], [5.812, 8.172, 21.274], [0.647, 6.785, 18.625], [4.063, 6.769, 20.788], [6.068, 10.371, 15.412], [9.315, 9.604, 22.798], [7.563, 9.291, 20.981], [2.312, 1.547, 22.74], [7.446, 2.607, 17.113], [3.217, 0.486, 16.724], [4.065, 0.258, 22.365], [2.204, 9.272, 17.491], [9.273, 3.652, 17.162], [2.314, 6.798, 22.743], [0.564, 9.291, 20.978], [0.566, 6.77, 20.787], [5.522, 0.275, 18.456], [0.563, 4.041, 20.975], [5.813, 2.924, 21.268], [7.564, 0.257, 22.366], [2.311, 4.356, 22.794], [7.562, 6.771, 20.787], [4.005, 5.408, 16.993], [4.062, 1.52, 20.784], [7.564, 5.507, 22.367], [0.566, 1.519, 20.782], [9.314, 2.923, 21.268], [0.208, 4.931, 17.894], [5.815, 4.352, 22.797], [9.269, 4.541, 15.439], [4.063, 5.507, 22.369], [7.565, 1.519, 20.783], [4.023, 4.536, 14.922], [0.564, 5.507, 22.366], [9.314, 6.794, 22.741], [0.711, 1.294, 18.655], [4.064, 4.041, 20.98], [2.309, 8.071, 19.173], [9.314, 8.173, 21.272], [0.872, 2.523, 16.917], [4.067, 9.294, 20.976], [9.314, 1.543, 22.736], [0.457, 10.275, 17.517], [2.315, 8.174, 21.271], [3.944, 1.436, 18.61], [0.564, 0.258, 22.364], [5.971, 4.6, 15.503], [4.108, 6.818, 18.576], [2.252, 2.777, 19.119], [5.813, 9.601, 22.802], [1.219, 7.574, 16.928], [9.314, 4.354, 22.795], [2.416, 5.626, 18.986], [5.856, 4.078, 17.506], [0.129, 4.103, 13.42], [2.239, 4.251, 17.608], [5.815, 1.541, 22.735], [7.564, 4.041, 20.978], [5.811, 6.792, 22.743], [8.579, 10.202, 14.485], [8.938, 8.556, 13.23], [3.762, 2.706, 14.437], [2.085, 7.207, 13.935], [5.872, 8.039, 19.136], [10.433, 6.852, 12.594], [6.084, 9.313, 17.09], [0.321, 5.698, 14.536], [6.781, 1.368, 13.214], [7.649, 6.051, 15.27], [4.624, 1.586, 11.764]]}, "structure_after_r2SCAN": {"cell_angstrom": [10.5, 10.5, 28.0], "elements": "Si Si O O O Si O Si Si O O Si O O Si O O O O O O Si O O Si Si Si Si O O O Si O O O O Si O Si O O O O O Si O O O Si O O Si O Si O O Si O O O Si O Si O O O O O Si O Si O Hf O Hf O O O O O O O O O Hf Hf Hf Hf O O O O O O O Hf Hf Hf O O O O O Hf Hf O O O O Hf O Hf O O O Hf O Hf Hf O Hf O O Hf O O O O Hf Hf Hf O Hf O O O O O Hf O Hf O O O O Yb O O O O Zr Zr O Yb O", "tags": "11010011101110000100101101000010011000100000001101111100010111110011101111111111112121212122211211222122222122221212212212121221212111212111122211111111111", "positions_angstrom": [[10.364, 3.0, 12.292], [5.674, 7.474, 9.527], [6.332, 1.3, 5.198], [2.926, 2.354, 9.914], [5.314, 8.679, 8.405], [4.929, 1.329, 6.052], [10.322, 1.376, 12.433], [8.196, 2.862, 10.196], [1.038, 0.391, 12.812], [9.841, 3.925, 6.925], [9.04, 2.891, 19.096], [3.287, 6.964, 12.882], [8.71, 1.341, 9.795], [1.359, 10.039, 5.445], [8.41, 9.022, 7.392], [3.289, 8.158, 5.625], [5.456, 6.79, 6.421], [9.11, 3.476, 11.403], [3.045, 9.826, 7.638], [9.927, 9.384, 6.963], [4.411, 6.523, 10.0], [8.284, 3.799, 7.387], [2.206, 0.472, 11.717], [3.81, 9.041, 17.34], [10.483, 0.13, 6.09], [6.038, 8.095, 12.571], [7.74, 1.018, 5.972], [6.879, 6.454, 7.116], [4.402, 2.863, 6.132], [0.426, 1.409, 6.96], [0.601, 9.288, 12.875], [3.821, 6.833, 6.404], [3.861, 0.31, 5.361], [1.68, 4.82, 15.618], [9.36, 7.22, 14.962], [8.003, 7.577, 6.787], [0.567, 2.962, 7.351], [3.082, 6.84, 7.882], [1.724, 3.448, 9.993], [7.867, 2.301, 6.959], [8.279, 9.181, 8.984], [9.19, 0.723, 5.219], [6.716, 6.516, 8.735], [3.444, 5.372, 5.778], [4.472, 10.071, 8.411], [1.948, 3.514, 6.777], [4.487, 8.005, 13.008], [3.999, 10.433, 9.898], [2.856, 9.693, 6.007], [7.042, 7.142, 13.427], [6.701, 2.786, 10.823], [3.36, 5.748, 9.043], [6.229, 7.96, 10.968], [6.201, 1.475, 11.627], [8.104, 3.951, 8.978], [0.556, 2.949, 8.969], [3.469, 4.04, 6.727], [8.925, 9.573, 11.417], [7.447, 10.14, 6.754], [2.321, 7.435, 11.611], [6.973, 0.234, 14.133], [2.154, 0.775, 19.204], [1.087, 7.758, 12.627], [1.213, 3.395, 11.503], [3.98, 4.497, 8.232], [5.157, 0.792, 7.585], [2.124, 5.026, 9.79], [6.651, 0.208, 10.684], [3.404, 1.102, 10.828], [7.414, 4.981, 6.691], [8.188, 10.3, 10.217], [3.782, 5.506, 13.261], [7.158, 7.356, 18.748], [6.53, 9.529, 13.082], [7.072, 1.812, 18.763], [3.777, 3.674, 17.323], [9.0, 8.11, 19.182], [5.478, 3.254, 19.262], [7.665, 5.637, 17.742], [1.471, 0.805, 14.308], [5.423, 6.118, 18.888], [7.504, 10.6, 18.034], [2.014, 10.179, 22.876], [6.757, 7.993, 16.85], [2.011, 3.495, 21.35], [1.728, 2.403, 15.417], [5.511, 8.744, 21.356], [0.353, 7.376, 18.704], [3.762, 7.34, 20.87], [5.949, 10.709, 15.386], [9.013, 10.175, 22.881], [7.261, 9.862, 21.063], [2.011, 2.119, 22.823], [7.176, 3.155, 17.276], [2.578, 1.334, 16.841], [3.764, 0.83, 22.448], [1.882, 9.902, 17.6], [9.038, 4.13, 17.303], [2.012, 7.369, 22.826], [0.262, 9.862, 21.06], [0.265, 7.341, 20.869], [5.186, 0.937, 18.328], [0.262, 4.612, 21.058], [5.512, 3.496, 21.351], [7.263, 0.828, 22.449], [2.009, 4.927, 22.877], [7.26, 7.342, 20.87], [3.556, 6.09, 16.996], [3.761, 2.091, 20.867], [7.262, 6.079, 22.449], [0.264, 2.09, 20.865], [9.012, 3.495, 21.35], [-0.064, 5.543, 17.884], [5.513, 4.924, 22.88], [8.912, 4.769, 15.454], [3.761, 6.079, 22.451], [7.263, 2.091, 20.866], [3.776, 4.864, 15.133], [0.263, 6.078, 22.448], [9.012, 7.366, 22.823], [0.413, 1.85, 18.77], [3.762, 4.613, 21.062], [2.009, 8.654, 19.266], [9.012, 8.745, 21.354], [0.379, 3.076, 17.053], [3.765, 9.865, 21.059], [9.012, 2.115, 22.819], [0.074, 10.786, 17.751], [2.013, 8.745, 21.353], [3.618, 2.055, 18.67], [0.263, 0.83, 22.446], [5.698, 5.07, 15.684], [3.777, 7.402, 18.616], [1.949, 3.365, 19.183], [5.511, 10.173, 22.885], [0.905, 8.23, 17.061], [9.013, 4.925, 22.878], [2.104, 6.205, 19.076], [5.646, 4.581, 17.661], [0.089, 3.707, 13.745], [1.949, 4.826, 17.72], [5.513, 2.113, 22.818], [7.263, 4.613, 21.06], [5.509, 7.364, 22.826], [8.459, 10.298, 14.522], [8.836, 8.662, 13.289], [3.361, 3.052, 14.642], [1.988, 7.242, 13.958], [5.572, 8.6, 19.209], [10.326, 6.779, 12.644], [5.819, 9.833, 17.158], [0.022, 5.672, 14.506], [6.842, 1.516, 13.131], [7.426, 6.441, 15.448], [4.601, 1.533, 11.811]]}, "run_times": ["melt and quench of 2 cells with the learned potential PET-MAD, 64 runs (155 atoms): 2,494 to 3,785 s each on 4 vCPUs (AMD EPYC, Intel Xeon).", "r²SCAN relaxation in VASP, 128 runs (155 atoms): 905 to 5,719 s each on 16 vCPUs (AMD EPYC, Intel Xeon).", "HSE06 single point in VASP, 4 runs (155 atoms): 1,157 to 1,692 s each on 16 vCPUs (AMD EPYC, Intel Xeon)."]}